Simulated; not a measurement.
{"formula": "Sr3IrSn3", "space_group": "C2/m", "property": "Mössbauer parameters", "of": {"nucleus": "119Sn"}, "method": {"name": "r²SCAN", "program": "dft", "known_error": "In our tests its isomer shifts missed 27 measured ones by 0.12 mm/s on average, and its splittings were typically a quarter off, and too large for tin(II)."}, "notes": ["The parameters are for atoms at rest. Velocities are for the γ ray of 23.87 keV. The splitting has the sign of eQVzz, for the excited level's tabulated quadrupole moment Q of −132 mb (Stone, IAEA, INDC(NDS)-0833, 2021). A site's number counts its element's sites in the structure's order.", "The isomer shift is against CaSnO₃ or SnO₂, from the density at the nucleus by a straight line that is fitted to the measured shifts of 27 sites. How well it ranks similar crystals hasn't been tested.", "Spin–orbit coupling is left out, which can move the gradients at and beside Ir and Sn. In our tests it moved some heavy elements' by next to nothing, and Bi's in Bi₂Se₃ by over half.", "Where the asymmetry is near 1, the signs and Vzz's axis say little."], "structure": {"cell": {"a": 11.922, "b": 4.778, "c": 15.804, "beta": 109.71}, "sites": [["Sr", "4i", 0.019, 0, 0.387], ["Sr", "4i", 0.0999, 0, 0.9188], ["Sr", "4i", 0.2436, 0, 0.2375], ["Ir", "4i", 0.2587, 0, 0.6088], ["Sn", "4i", 0.3276, 0, 0.4595], ["Sn", "4i", 0.389, 0, 0.9221], ["Sn", "4i", 0.4565, 0, 0.7566]], "relaxed_in": "r²SCAN", "starting_structure": "a calculated one from the Alexandria database"}, "values": {"sites": {"Sn1": {"isomer_shift_mm_per_s": 1.87, "quadrupole_splitting_mm_per_s": 1.34, "Vzz_1e21_V_per_m2": -15.0, "asymmetry": 0.7, "Vzz_axis": "along b"}, "Sn2": {"isomer_shift_mm_per_s": 2.0, "quadrupole_splitting_mm_per_s": 1.47, "Vzz_1e21_V_per_m2": 15.4, "asymmetry": 0.99}, "Sn3": {"isomer_shift_mm_per_s": 1.92, "quadrupole_splitting_mm_per_s": -1.53, "Vzz_1e21_V_per_m2": 18.4, "asymmetry": 0.12, "Vzz_axis": "towards a neighbouring Sn"}}, "mean_isomer_shift_mm_per_s": 1.93}, "ground_state": {"method": "r²SCAN", "program": "dft", "energy_above_hull_meV_per_atom": 23, "magnetic_order": "none"}, "notes_on_the_results": {"notes": ["At Sn2 the asymmetry is so near 1 that the quadrupole splitting and Vzz have no sign.", "By Löwdin's projections, Sn1's valence shell holds 1.37 s and 2.75 p electrons, of which the p orbital along the axis of Vzz holds 0.98 electrons, and the two across it 0.88 each on average; Sn2's valence shell holds 1.33 s and 3.00 p electrons, of which the p orbital along the axis of Vzz holds 0.82 electrons, and the two across it 1.09 each on average; Sn3's valence shell holds 1.33 s and 3.01 p electrons, of which the p orbital along the axis of Vzz holds 0.83 electrons, and the two across it 1.09 each on average. These counts move charge from anions to cations, so they compare only between sites with like neighbours, and to about 0.03 electron. In our tests such counts followed large changes of a gradient, but not always those of about 10%. In a few test crystals an s electron was worth about +3.6 mm/s of shift, and a p electron −0.4."]}, "run_times": {"this_property": ["r²SCAN single point with electric field gradients, 2 runs (14 atoms): 20 s (288 k-points) and 28 s (432 k-points) on 16 vCPUs (AMD EPYC).", "r²SCAN single point (14 atoms, 288 k-points): 32 s on 16 vCPUs (AMD EPYC).", "Together these used 21 vCPU-minutes."]}}